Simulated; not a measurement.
{"formula": "Sc2O3", "space_group": "Ia-3", "property": "point defect", "of": {"defect": "Mn on Sc's site", "site": ["Sc", "24d", 0.2859, 0, 0.25]}, "method": {"name": "HSE06 supercell at one k-point, with the atoms relaxed from where r²SCAN left them after a search in PBEsol, and corrected for its size, with r²SCAN's changes of energy in a larger supercell of 160 atoms", "program": "VASP 6.6.1, with our DFT code for the band gap and the permittivities, and pydefect 0.10.1 for the correction", "known_error": "Twelve levels of V to Ni in five semiconductors, none an oxide or halide, lay 0.2 eV too near the valence band on average and up to 0.75; those tests had no larger supercell and no relaxation in the hybrid."}, "notes": ["Where Mn has a partly filled d or f shell, its levels are less sure, since its starting structures and spins are r²SCAN's, and a hybrid too can misplace such a shell.", "Only the nearest neighbours are listed, so longer bonds may be left out. An element's sites are numbered in the order in which the structure lists them.", "The remaining notes are on the crystal's structure and ground state.", "The gap in r²SCAN is typically 20 to 30% too narrow, by our tests."], "caution": "Some of these results are doubtful; see the notes after them.", "structure": {"cell": {"a": 9.836}, "sites": [["Sc", "8a", 0, 0, 0], ["Sc", "24d", 0.2859, 0, 0.25], ["O", "48e", 0.0955, 0.1415, 0.6312]], "relaxed_in": "r²SCAN", "starting_structure": "a measured one from the Crystallography Open Database"}, "values": {"host_band_gap_eV": 5.72, "stable_charges": [1, 0, -1], "transition_levels": [{"charges": "+1/0", "above_valence_band_eV": 1.74, "below_conduction_band_eV": 3.98}, {"charges": "0/-1", "above_valence_band_eV": 3.0, "below_conduction_band_eV": 2.72}], "capture_of_a_carrier": {"charge_before": -1, "captures": "hole", "zero_phonon_line_eV": 3.0, "relaxation_energy_eV": 1.45, "mean_phonon_energy_meV": 62, "huang_rhys_factor": 23.6, "classical_barrier_to_nonradiative_capture_eV": 0.41, "emission_peak_if_radiative_eV": 1.54, "emission_width_at_300_K_eV": 0.77}}, "ground_state": {"method": "r²SCAN", "program": "our DFT code", "energy_above_hull_meV_per_atom": 0, "magnetic_order": "none"}, "notes_on_the_results": {"notes": ["Charges from +4 to −2 were calculated, in a supercell of 80 atoms whose images lie 9.8 Å apart. There, at one mean-value k-point, away from Γ, VASP relaxed 80 defect structures with PBEsol, and then, with r²SCAN, the best at each charge that the defect held. A relaxation stops, often at its first step in the second functional, once it is predicted to gain under 4 meV more in the first or 8 meV in the second, and that gain is counted. One that runs out of steps may have up to 50 meV left. The size correction (after Kumagai and Oba) uses a static permittivity of 15.6. Each of two sites of Sc had its own search through the charges. The numbers here are for the site Sc2, on which the defect costs least in r²SCAN, to within 0.05 eV, at a charge of 0.", "VASP then relaxed the perfect cell and six of the defect's structures in HSE06, on the same lattice. The perfect cell's atoms moved by up to 0.01 Å, which gained 0.01 eV, and the defect's structures were given the same moves beforehand. The valence-band top is the perfect cell's highest level, moved by r²SCAN's step from its k-point to the true top. The gap of 5.72 eV is HSE06's by our DFT code on r²SCAN's structure, plus the 0.02 eV by which relaxing widened it at the cell's k-point.", "With r²SCAN, VASP also relaxed the states that are stable or nearly so in a larger supercell, of 160 atoms whose images lie 13.9 Å apart, and corrected them likewise. That changed their energies by +0.07 eV at +2, +0.01 eV at +1, 0.00 eV at 0, +0.02 eV at −1 and +0.02 eV at −2. HSE06 wasn't run in that cell, and its energies at those charges are given the same changes.", "As the Fermi level rises through the gap, the defect's charge goes from +1 to 0, then −1. (+1/0) lies 1.74 eV above the valence-band top and 3.98 eV below the conduction-band bottom. (0/−1) lies 3.00 eV above the valence-band top and 2.72 eV below the conduction-band bottom.", "Counting from the valence-band top, the study from r²SCAN's energies, in HSE06's gap of 5.70 eV on r²SCAN's structure, has (+2/+1) at 0.52 eV; (+1/0) at 2.28 eV; (0/−1) at 3.29 eV; (−1/−2) at 5.69 eV.", "At a charge of +1, with three unpaired electrons and 94% of the atoms' spin on one Mn, it has 6 O at 1.93 to 1.99 Å, where Sc had 6 O at 2.08 to 2.16 Å. At a charge of 0, with four unpaired electrons and 95% of the atoms' spin on one Mn, it has 6 O at 1.91 to 2.28 Å, where Sc had 6 O at 2.08 to 2.16 Å. At a charge of −1, with five unpaired electrons and 96% of the atoms' spin on one Mn, it has 6 O at 2.11 to 2.25 Å, where Sc had 6 O at 2.08 to 2.16 Å.", "The defect's own relaxation in HSE06 gained 0.20 eV at +4, 0.02 eV at +2, 0.01 eV at +1, 0.00 eV at 0, 0.01 eV at −1 and 0.05 eV at −2.", "At a charge of −1 the defect can capture a hole from the valence-band top, which frees 3.00 eV. The atoms then move, by 2.0 amu^½ Å in mass-weighted distance, and give 1.45 eV to phonons, so the emission peaks at 1.54 eV. Of that relaxation, 0.34 eV is the correction for the cell's size, mostly for the ions' polarisation beyond it. The motion and its forces are only those within the cell. By the forces that set off that motion, the phonons' mean energy is 62 meV, and so the Huang–Rhys factor is 24. That makes the band 0.71 eV wide at half its height in the cold, and 0.77 eV at 300 K. The two states' parabolas cross 0.41 eV up, which is the classical barrier to capture without light. Any error in HSE06's gap passes into these energies. Stiff modes rule the phonons' mean energy, so the Huang–Rhys factor is a lower bound. This isn't the light of a transition within Mn's own d or f shells, which wasn't calculated. In our one test, HSE06 put the emission of C in GaN 0.6 eV too low.", "The levels on the other site are only for information, and are from r²SCAN's energies in the first supercell, counted from HSE06's valence-band top. On Sc1 it costs 0.01 eV less in mid-gap, and has (+1/0) at 2.68 eV; (0/−1) at 3.25 eV, though that isn't settled. On Sc1 the levels aren't settled, since at a charge of +4 a run didn't finish or didn't settle. So a lower state on another site may have been missed.", "HSE06 often makes so wide a gap too narrow, by a few tenths of an eV or, in the widest, by over 2 eV, so levels may lie further from one edge or both than is given, and one just inside the true gap may be missed.", "The remaining notes are on the crystal's structure and ground state.", "Only estimates put some other structures of this formula higher, so one may still be lower. They rest partly on a stored DFT result in ABINIT's r²SCAN, shifted by a fit to the scale of our DFT code's r²SCAN, and partly on a structure that a learned potential relaxed, and DFT didn't."]}, "run_times": {"this_property": ["Our DFT code, r²SCAN single point (40 atoms, 3×3×3 k-mesh): 9 s on 4 vCPUs (AMD EPYC).", "Our DFT code, HSE06 single point with band energies (40 atoms, 3×3×3 k-mesh, bands at 3 k-points): 2.1 min on 16 vCPUs (AMD EPYC).", "Our DFT code, r²SCAN single point with band energies (40 atoms, 4×4×4 k-mesh, bands at 4 k-points): 6 s on 16 vCPUs (AMD EPYC).", "Our DFT code, r²SCAN DFPT Γ-point phonons, permittivity and Born charges with their ground state (40 atoms, 3×3×3 k-mesh, further k-points of its own for the field's response): 77 s on 16 vCPUs (AMD EPYC).", "pydefect, finite-size charge corrections, 85 runs: 2 to 4 s each on 4 vCPUs, summing to 3.4 min.", "Its runs, timed or not, include those on the perfect crystal, and the semilocal search for the defect's structures."]}}